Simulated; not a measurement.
{"formula": "LaCuIn5", "space_group": "P4/mmm", "property": "optical response and colour of a metal", "method": {"name": "r²SCAN", "program": "dft", "known_error": "In our tests on 21 metals, its reflectance near 633 nm missed the measured one by 4 percentage points in the median, but by 19 to 28 in copper, TiN and AuAl₂, and in an earlier test by 38 in VN."}, "notes": ["The spectrum is that of independent particles, without local fields or spin–orbit coupling. The free electrons' damping isn't calculated, but taken as 0.1 eV. The transitions between bands are smeared by 0.1 eV, and their lifetimes, which would smooth peaks and dips, are left out.", "A reflectance is a flat surface's at normal incidence, and the colour is that of its mirror reflection in daylight. They and ε are means over polarisations. The film is free-standing and has that mean ε, and the sunlight is AM1.5G. The sphere is far smaller than the wavelength, and a value for a range is a mean over photon energy.", "r²SCAN misplaces the f levels of La, so the transitions from or to them are unreliable.", "The lowest plasmon is taken as the first energy at which ε₁ rises through zero with an ε₂ under 2, or under 5 if that zero is sharp. The strongest peak of energy loss can lie far higher. Over 8 eV ε₁ often grazes zero, so the plasmon can be many eV wide, and another zero could have counted. Its energy hasn't been tested against measurement."], "structure": {"cell": {"a": 4.759, "c": 7.576}, "sites": [["La", "1a", 0, 0, 0], ["Cu", "1b", 0, 0, 0.5], ["In", "1c", 0.5, 0.5, 0], ["In", "4i", 0, 0.5, 0.306]], "relaxed_in": "r²SCAN", "starting_structure": "a calculated one from the Alexandria database"}, "values": {"unscreened_plasma_energy_of_free_electrons_eV": 5.47, "least_unscreened_plasma_energy_over_polarisations_eV": 5.01, "polarisation_of_plasmon_and_onset": "across c", "lowest_plasmon_eV": 11.87, "interband_onset_eV": null, "reflectance_percent": {"450 nm": 64, "550 nm": 72, "633 nm": 73, "650 nm": 73}, "permittivity_at_633_nm": {"ε1": -18, "ε2": 23}, "interband_ε2": {"0.5 eV": 108, "0.75 eV": 67, "1 eV": 33, "1.25 eV": 34, "1.5 eV": 33, "2 eV": 22, "3 eV": 10, "5 eV": 6.1}, "plasmonic_quality_−ε1/ε2_at_633_nm": 0.77, "colour_CIELAB": {"L*": 88, "a*": 0, "b*": 6, "C*": 6}, "sunlight_absorbed_by_an_opaque_piece_percent": 28, "daylight_through_a_10_nm_film_percent": 21, "width_of_hyperbolic_range_eV": 0.0, "absorption_of_a_small_sphere_in_water_um2_per_um3": {"400 to 700 nm": 15, "700 to 1350 nm": 3.5}, "mean_interband_ε2_from_800_to_2500_nm": 50}, "ground_state": {"method": "r²SCAN", "program": "dft", "energy_above_hull_meV_per_atom": 25, "magnetic_order": "none"}, "notes_on_the_results": {"notes": ["The free electrons' plasma energy is 5.47 eV (5.7 across c and 5.0 along c). The plasmon is given for light polarised across c, where the crystal conducts best. With the transitions between bands, the lowest plasmon lies at 11.87 eV, where that polarisation's ε₁ rises through zero and ε₂, with the free electrons' part, is 0.28.", "For light polarised across c, the ε₂ of the transitions between bands is already over 1 at 0.3 eV, the lowest energy that is looked at, so no onset is given. A clear window, in which it stays under 1 just above the plasmon, is looked for only where the plasmon lies under 5 eV.", "The absorption of a small sphere of it in water has no strong, clear peak between 0.5 and 5 eV, but rises to 80 μm² per μm³ by 5 eV. The sphere's plasmon needs ε₁ near −3.5 and a small ε₂."]}, "run_times": {"this_property": ["r²SCAN single point with independent-particle optics (7 atoms, 384 k-points, 61 empty bands, k·p interpolation between the k-points): 9.3 min on 4 vCPUs (AMD EPYC)."]}}